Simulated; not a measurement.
{"fragment": "AlH3(N(CH3)3)", "formula": "AlC3H12N", "covered_by": "Me-amd*, 5 in the cell, or 2.5 a nm²", "abbreviations": {"Me-amd": "N,N'-dimethylacetamidinate, C4H9N2"}, "face": "Al₃Sc(111)", "about": "Part of a network of reactions for the thermal atomic layer deposition of Al3Sc on itself. The slab was cut from the crystal at rev-vdW-DF2's lattice (a = 4.094 Å), and is 7.3 Å thick, with its lowest 50% of atoms held and Al and Sc outermost. In rev-vdW-DF2 it had the lowest surface energy of 9 endings of 5 low-index faces that aren't polar, each in its smallest cell, at chemical potentials midway between those of the film's equilibria with its two neighbouring solids. In rev-vdW-DF2's tests of this slab with Cl, CO and an adatom, a finer k-mesh than the energies' moved an energy of adsorption by up to 0.03 eV (2.3%), a wider cell (where the site was the same) by 0.04 eV (2.8%), and more held layers by 0.11 eV (7.6%), where the percentages are of those energies' mean size.", "method": "Plane-wave PAW DFT in our DFT code. rev-vdW-DF2 made the structures and vibrations, from starts that learned potentials proposed, and r²SCAN+rVV10, optB88-vdW and RPBE are single points on those structures. optB88-vdW is close kin to rev-vdW-DF2, so their agreement shows little. RPBE has no dispersion, so it binds large fragments too weakly, to the slab and to each other. A star marks what is adsorbed. Energies are electronic, with no zero-point energy unless they say so. PET-MAD ran with D3 dispersion. The slab is Al84Sc28, with its lowest 56 atoms held, in a cell of 2.03 nm² by 27.5 Å, with a dipole correction. Its k-mesh is 2×2 shifted for structures and 2×2 shifted for energies, which are extrapolated from a Gaussian smearing of 0.2 eV. Each energy had a search for lower electronic states. rev-vdW-DF2's also tested for a magnet, and the other methods have spin only where it found one. In a bond or a structure the slab's atoms are marked (s) and the layer's (l), and z is from the slab's highest atom under the layer alone. Atoms count as bonded within 1.22 times the sum of their covalent radii plus 0.1 Å, and hollows of different stacking aren't told apart. Wavenumbers are with the slab held still, so by the reduced mass the stretch of a bond to one of its atoms is too low, by up to about half where that atom is much the lighter. The layer is held still too, so the stretch of a heavy atom's bond to one of its light atoms can be several times too low. The layer's copies are spectators, and whatever the equation names is added to them. Every structure has that same count, which stay whole on the slab but are arranged anew, and its energy is taken against the layer alone, as its own search arranged it, which needn't be the lowest way. What is added can squeeze the spectators into the rest of a small cell, which can cost more than on a wide face at this coverage. Only a metal atom that is added, bare or in a complex, may bond to spectators, and not if one of its ligands is their like. Any other bond to one counts as another species, and so as another step. Whether such a layer would form, or last at a process's temperature, isn't tested here.", "the_layer_alone_in_rev-vdW-DF2": {"copies_by_their_bonds": {"N to 1 Al; N to 1 Sc": 2, "C to 1 Al and 1 Sc; N to 1 Al and 1 Sc (×2)": 2, "C to 1 Sc; N to 1 Al and 1 Sc (×2)": 1}}, "known_errors": ["Against 9 binding energies of H, O and small molecules on Ru, Rh and Ir, derived from measurements, the mean absolute error was 0.33 eV (29% of the mean size) in rev-vdW-DF2, 0.49 (43%) in r²SCAN+rVV10, 0.33 (29%) in optB88-vdW and 0.29 (25%) in RPBE. In rev-vdW-DF2, all of them were too strong. RPBE's error is mostly that of NH₃ and two alkanes, which it binds too weakly or not at all. In rev-vdW-DF2, 7 differences between them of over 0.2 eV (0.61 on average) were 25% off, and 100% had the right sign. So rev-vdW-DF2 missed our pass mark (0.2 eV and 25%, with differences under 50% off and 85% right in sign). Trends between faces are barely tested. No measured case had a halogen, a precursor or a large ligand, or was on Mo or a compound.", "In all 26 whole reactions that were checked against tabulated enthalpies (of metal halides, carbonyls and RuO₄), all four methods put the way from the gaseous precursor to the film too far uphill, by a mean 1.6 to 1.9 eV a molecule (47% to 57% of the mean size). Their spread doesn't show this error, and how it's shared among the steps is unknown.", "That check is of clean faces. Among spectators only two values were checked, water's binding among O on Ru and CO's barrier to burning among O on Rh (with 0.44 of a layer, against the measured 0.5), and the mean absolute error was 0.18 eV (20% of the mean size) in rev-vdW-DF2, 0.33 (37%) in r²SCAN+rVV10, 0.18 (21%) in optB88-vdW and 0.27 (30%) in RPBE. These are too few for a pass.", "A lower arrangement may exist. A fragment that is no step's reactant has seldom had such a start.", "Of 161 random states and tops on covered faces, a search twice as long from another seed found one lower by over 0.1 eV for 29 (18%), by 1.12 eV at most, and only a higher one for 25. It found one for 1 of the 2 that had none.", "In 14 random cases with no spin in the narrower cells, VASP's r²SCAN+rVV10 gave the saddles' heights over their two ends within 0.008 eV of this program's on average (1.0% of their mean size), and 0.04 eV at worst."], "search": "The learned potential PET-MAD relaxed 56 starts, and then 48 changes to the lowest. The starts brought the free molecule down onto the layer or into a hole in it, or took its poses from the clean face, so a lower form may lie behind a barrier. One more lay on top of the layer, with its bonds held until DFT took over. Some were set aside, as it broke up (13 starts). Another learned potential relaxed the lowest again. DFT relaxed 5 of the proposed structures.", "reaction": "AlH3(N(CH3)3)(g) → AlH3(N(CH3)3)*", "its_energy_eV": {"covered": {"rev-vdW-DF2": -1.09, "r²SCAN+rVV10": -1.09, "optB88-vdW": -1.24, "RPBE": 0.13, "range": "1.37 eV, 154% of their mean size (0.15 eV without RPBE)", "signs": "differ, but only by RPBE's"}, "clean": {"rev-vdW-DF2": -1.5, "r²SCAN+rVV10": -1.63, "optB88-vdW": -1.5, "RPBE": -0.69}}, "rise_from_the_clean_face_eV": {"rev-vdW-DF2": 0.41, "r²SCAN+rVV10": 0.53, "optB88-vdW": 0.25, "RPBE": 0.82, "range": "0.57 eV, 113% of their mean size (0.28 eV without RPBE)", "signs": "agree"}, "entrance": "PET-MAD pressed the molecule through the layer onto the slab and lifted it off in several ways, and DFT relaxed only the highest point of the lowest one or two, with the height of its centre held and springs that keep its bonds from stretching far, which can raise it. A point whose layer then moved by over 0.8 Å is passed over, so the easiest way in may be lower. It lay 5.5 Å from the slab, and at -0.24 eV against the free molecule in rev-vdW-DF2. So no clear barrier over the gas was seen, but the potential may hide one further in. The layer moved by up to 0.5 Å in that relaxation, so a point further in may lie higher.", "in_rev-vdW-DF2": {"bonded": "Al to 2 Al and 1 Sc; H to 1 Al; H to 1 Sc", "bonded_on_the_clean_face": "Al to 2 Al and 1 Sc; H to 1 Sc; H to 1 Al", "bonds_to_the_slab_Å": {"Al1–Al(s)": [2.73, 3.04], "Al1–Sc(s)": [2.87], "H15–Al(s)": [1.89], "H16–Sc(s)": [1.99]}, "own_bonds_Å": {"Al1–N6": 2.16, "C2–N6": 1.48, "N6–C7": 1.48, "N6–C11": 1.48, "Al1–H15": 1.73, "Al1–H16": 1.68, "Al1–H17": 1.62}, "bader_charge_e": -0.39, "bader_charges_e": {"Al1": 1.98, "C2": 0.3, "N6": -1.08, "C7": 0.29, "C11": 0.28}, "work_function_eV": {"the_layer_alone": 2.73, "with_it": 2.54}, "wavenumbers_cm-1": "50 58 87 96 124 148 228 235 253 269 287 293 408 422 444 453 485 601 682 803 946 986 996 1029 1076 1077 1133 1201 1228 1234 1282 1381 1384 1416 1420 1423 1434 1442 1448 1458 1479 1749 2891 2905 2912 2992 3002 3003 3036 3039 3043", "to_the_nearest_spectators_Å": ["H13–H(l) 2.23", "H17–H(l) 2.27", "H12–H(l) 2.73"], "structure_Å": "Al1 0.00 0.00 2.02; C2 -0.46 -1.53 4.55; H3 0.51 -1.10 4.82; H4 -0.29 -2.45 3.97; H5 -1.02 -1.78 5.47; N6 -1.21 -0.57 3.72; C7 -1.43 0.68 4.48; H8 -2.05 0.48 5.38; H9 -0.46 1.10 4.79; H10 -1.95 1.41 3.84; C11 -2.52 -1.13 3.34; H12 -3.08 -0.38 2.75; H13 -2.38 -2.01 2.70; H14 -3.10 -1.40 4.24; H15 0.65 -1.58 1.74; H16 -1.42 0.72 1.48; H17 1.05 0.78 2.97; Sc(s) -1.29 0.50 -0.50; Al(s) 0.87 -1.45 -0.13; Al(s) 1.44 1.37 -0.27; H(l) -1.34 -3.86 2.01; H(l) 3.29 1.12 3.04; H(l) -4.46 1.89 2.12"}, "notes": ["Some of the clean face's values are from a cell of another width."], "doubts": ["Some of these results are doubtful; see the notes after them."], "notes_on_the_results": {"doubts": ["On PET-MAD 13 of 56 starts of AlH3(N(CH3)3)* broke up, so it may split where it reaches the slab, as most of those starts put it in a ready hole in the layer. Its state is only the lowest that stayed whole.", "In rev-vdW-DF2 2 of 5 starts of AlH3(N(CH3)3)* on the clean face didn't stay as they were. The lowest of those became AlH2(N(CH3)3)* + H*, 0.21 eV below the given state, which may be short-lived.", "On PET-MAD 14 of 112 starts of AlH3(N(CH3)3)* on the clean face broke up, so it may split as it lands. Its state is only the lowest that stayed whole."]}, "run_times": ["a search for a fragment's layers with the learned potential PET-MAD (247 atoms): 7,625 s on 16 vCPUs (AMD EPYC).", "anneals by molecular dynamics, and relaxations with a learned potential, and not DFT (187 atoms): 129 s on one shared H100.", "relaxations with a learned potential, and not DFT, 2 runs (187 to 204 atoms): 2 s each on one shared H100.", "rev-vdW-DF2 relaxation of a slab in our DFT code, 10 runs (187 to 204 atoms): 319 to 1,336 s each on 16 vCPUs (AMD EPYC, Intel Xeon).", "rev-vdW-DF2 single point on a slab in our DFT code, with a search for lower electronic states, 7 runs (187 to 204 atoms): 83 to 660 s each on 16 vCPUs (AMD EPYC, Intel Xeon).", "a search for a fragment's poses with the learned potential PET-MAD (129 atoms): 1,600 s on 16 vCPUs (AMD EPYC).", "a search for a fragment's poses among spectators with the learned potential PET-MAD (204 atoms): 5,031 s on 16 vCPUs (Intel Xeon).", "r²SCAN+rVV10 single point on a slab in our DFT code, with a search for lower electronic states, 4 runs (187 to 204 atoms): 195 to 329 s each on 16 vCPUs (AMD EPYC, Intel Xeon).", "optB88-vdW single point on a slab in our DFT code, with a search for lower electronic states, 4 runs (187 to 204 atoms): 49 to 95 s each on 16 vCPUs (AMD EPYC).", "RPBE single point on a slab in our DFT code, with a search for lower electronic states, 4 runs (187 to 204 atoms): 37 to 100 s each on 16 vCPUs (AMD EPYC, Intel Xeon).", "rev-vdW-DF2 force constants of an adsorbate by finite differences in our DFT code, 3 runs (204 atoms): 715 to 978 s each on 16 vCPUs (AMD EPYC).", "rev-vdW-DF2 relaxation with a molecule's height held in our DFT code, with the learned potential PET-MAD choosing the steps, 2 runs (204 atoms): 257 to 941 s each on 16 vCPUs (AMD EPYC, Intel Xeon)."]}